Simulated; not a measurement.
{"formula": "Zn2(O2)(SeO4)2", "space_group": "P2_1/c", "property": "magnetic ground state among collinear orders", "method": {"name": "r²SCAN", "program": "dft", "known_error": "On insulators without a U in our tests, it told rightly whether a magnet has a net moment or is an antiferromagnet in 124 of 135, missed measured ordered moments by 0.4 μB on average, and gave an order to 9 of 22 that really have none. Its competing phases and elements may have used any of our builds. Put on one zero, their energies agreed within 0.13 meV per atom in nine of ten, but about one magnetic run in fifty ended in another state."}, "notes": ["The formula unit of a net moment is ZnSeO₅.", "The moments are spins alone, and a site's is that within a sphere whose radius is about 0.4 of its atom's shortest bond.", "A label such as O5 counts that element's sites, in the structure's order.", "This is the lowest state found from seven collinear starts.", "Where the moments lie on non-metals, the gap in r²SCAN can be far narrower than a hybrid functional's."], "caution": "Some of these results are doubtful; see the notes after them.", "structure": {"cell": {"a": 5.469, "b": 8.706, "c": 10.029, "beta": 121.5}, "sites": [["Zn", "4e", 0.1134, 0.2368, 0.0828], ["Se", "4e", 0.2455, 0.5993, 0.2621], ["O", "4e", 0.0111, 0.5931, 0.3177], ["O", "4e", 0.1716, 0.7407, 0.1372], ["O", "4e", 0.2397, 0.0651, 0.6828], ["O", "4e", 0.4317, 0.1311, 0.0861], ["O", "4e", 0.4766, 0.5676, -0.0004]], "relaxed_in": "r²SCAN", "starting_structure": "a calculated one from the Alexandria database"}, "values": {"magnetic_order": "ferromagnetic", "kind_of_order_is_decided_in_this_method": false, "net_moment_μB_per_formula_unit": 1.0, "magnetisation_T": 0.11, "site_moments_μB": {"O5": 0.56}}, "ground_state": {"method": "r²SCAN", "program": "dft", "energy_above_hull_meV_per_atom": 46}, "notes_on_the_results": {"notes": ["The lowest orders that were compared lie within 1 meV per magnetic atom of each other, so in this method the crystal would order only below about 10 K, if at all, unless other pairs of spins couple more strongly.", "The magnetic order is undecided, since the lowest states are too close to rank with confidence. One of them has opposed spins and no net moment, and the values are for another."]}}